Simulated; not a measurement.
{"formula": "La3RhAl3Si2", "space_group": "P-62m", "property": "plasma frequency and Fermi velocity", "method": {"name": "r²SCAN", "program": "The DFT code and BoltzTraP2 26.3.1", "known_error": "In our tests on 28 metals, its plasma frequencies missed the measured ones by 13% in the median and were mostly too high, most of all in the magnets Fe and FeSn, at 1.7 and 2.6 times the measured."}, "notes": ["BoltzTraP2 interpolated the bands from 96 irreducible k-points. The sums over the Fermi surface are at 300 K, without spin–orbit coupling. The plasma frequency is Drude's, unscreened. All electrons are taken to have one mean free path λ, which isn't calculated. Correlations that make electrons heavier are left out."], "structure": {"cell": {"a": 7.217, "c": 4.415}, "sites": [["La", "3f", 0.412, 0, 0], ["Rh", "1a", 0, 0, 0], ["Al", "3g", 0.7772, 0, 0.5], ["Si", "2d", "1/3", "2/3", 0.5]], "relaxed_in": "r²SCAN", "starting_structure": "a calculated one from the Alexandria database"}, "values": {"plasma_frequency_eV": 2.56, "rms_fermi_velocity_1e5_m_per_s": 4.12, "resistivity_times_mean_free_path_1e-16_ohm_m2": 31.7, "lowest_plasma_frequency_eV": 2.31, "highest_plasma_frequency_eV": 3.0, "resistivity_times_mean_free_path_along_best_axis_1e-16_ohm_m2": 21.0, "resistivity_times_mean_free_path_along_worst_axis_1e-16_ohm_m2": 42.5}, "ground_state": {"method": "r²SCAN", "program": "dft", "energy_above_hull_meV_per_atom": 51, "magnetic_order": "none"}, "notes_on_the_results": {"notes": ["The plasma frequency is 2.31 eV in the ab plane and 3.00 along c, with a root mean square of 2.56. On their own k-mesh, these sums have 0.33 states per eV and atom at the Fermi level.", "The resistivity times λ is 42.5 × 10⁻¹⁶ Ω m² in the ab plane and 21.0 along c, with a harmonic mean of 31.7."]}, "run_times": {"this_property": ["r²SCAN single point with band energies, 2 runs (9 atoms, 324 k-points): 19 s (bands at 96 k-points) and 22 s (bands at 48 k-points) on 4 vCPUs.", "r²SCAN single point with band energies (9 atoms, 324 k-points, bands at 320 k-points): 17 s on 16 vCPUs (AMD EPYC).", "BoltzTraP2, band interpolation and Boltzmann transport, 2 runs (9 atoms, 6 bands): 4 s (48 irreducible k-points) and 4 s (96 irreducible k-points) on 4 vCPUs (AMD EPYC).", "Together these used 7.8 vCPU-minutes."]}}